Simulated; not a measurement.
{"formula": "YRh4In6", "space_group": "I-42m", "property": "optical response and colour of a metal", "method": {"name": "r²SCAN", "program": "dft", "known_error": "In our tests on 21 metals, its reflectance near 633 nm missed the measured one by 4 percentage points in the median, but by 19 to 28 in copper, TiN and AuAl₂, and in an earlier test by 38 in VN."}, "notes": ["The spectrum is that of independent particles, without local fields or spin–orbit coupling. The free electrons' damping isn't calculated, but taken as 0.1 eV. The transitions between bands are smeared by 0.1 eV, and their lifetimes, which would smooth peaks and dips, are left out.", "A reflectance is a flat surface's at normal incidence, and the colour is that of its mirror reflection in daylight. They and ε are means over polarisations. The film is free-standing and has that mean ε, and the sunlight is AM1.5G. The sphere is far smaller than the wavelength, and a value for a range is a mean over photon energy.", "The lowest plasmon is taken as the first energy at which ε₁ rises through zero with an ε₂ under 2, or under 5 if that zero is sharp. The strongest peak of energy loss can lie far higher. Over 8 eV ε₁ often grazes zero, so the plasmon can be many eV wide, and another zero could have counted. Its energy hasn't been tested against measurement."], "structure": {"cell": {"a": 6.874, "c": 9.904}, "sites": [["Y", "2a", 0, 0, 0], ["Rh", "8i", 0.1805, 0.1805, 0.4285], ["In", "4c", 0, 0.5, 0], ["In", "8i", 0.1722, 0.1722, 0.7072]], "relaxed_in": "r²SCAN", "starting_structure": "a calculated one from the Alexandria database"}, "values": {"unscreened_plasma_energy_of_free_electrons_eV": 2.67, "least_unscreened_plasma_energy_over_polarisations_eV": 2.23, "polarisation_of_plasmon_and_onset": "across c", "lowest_plasmon_eV": 11.54, "interband_onset_eV": null, "reflectance_percent": {"450 nm": 44, "550 nm": 52, "633 nm": 58, "650 nm": 58}, "permittivity_at_633_nm": {"ε1": -4.8, "ε2": 17}, "interband_ε2": {"0.5 eV": 104, "0.75 eV": 55, "1 eV": 38, "1.25 eV": 26, "1.5 eV": 22, "2 eV": 16, "3 eV": 12, "5 eV": 6.9}, "plasmonic_quality_−ε1/ε2_at_633_nm": 0.28, "colour_CIELAB": {"L*": 77, "a*": 2, "b*": 8, "C*": 8}, "sunlight_absorbed_by_an_opaque_piece_percent": 41, "daylight_through_a_10_nm_film_percent": 31, "width_of_hyperbolic_range_eV": 0.0, "absorption_of_a_small_sphere_in_water_um2_per_um3": {"400 to 700 nm": 20, "700 to 1350 nm": 5.7}, "mean_interband_ε2_from_800_to_2500_nm": 45}, "ground_state": {"method": "r²SCAN", "program": "dft", "energy_above_hull_meV_per_atom": 89, "magnetic_order": "none"}, "notes_on_the_results": {"notes": ["The free electrons' plasma energy is 2.67 eV (2.9 across c and 2.2 along c). The plasmon is given for light polarised across c, where the crystal conducts best. That polarisation's ε₁ first rises through zero at 0.27 eV, but with an ε₂ of 154 that is too damped to count as a plasmon. The lowest zero that is sharp, or has little loss, is the plasmon at 11.54 eV.", "For light polarised across c, the ε₂ of the transitions between bands is already over 1 at 0.3 eV, the lowest energy that is looked at, so no onset is given. A clear window, in which it stays under 1 just above the plasmon, is looked for only where the plasmon lies under 5 eV.", "At 633 nm, depending on the polarisation, it reflects 59% across c and 55% along c, a contrast of 4 points.", "The absorption of a small sphere of it in water has no strong, clear peak between 0.5 and 5 eV, but rises to 65 μm² per μm³ by 5 eV. The sphere's plasmon needs ε₁ near −3.5 and a small ε₂.", "From 0.42 eV to 0.57 eV, ε₁ is negative for one polarisation and positive for another, and that is the widest of several such stretches. But to count as hyperbolic it has to be larger in size than ε₂ in both, and no such range is 0.05 eV wide. Within that stretch it comes nearest at 0.53 eV, where ε is −11 + 109i across c and 9.7 + 102i along c."]}, "run_times": {"this_property": ["r²SCAN single point with independent-particle optics (11 atoms, 245 k-points, 172 bands, k·p interpolation between the k-points): 1.8 min on 4 vCPUs (AMD EPYC)."]}}